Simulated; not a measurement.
{"formula": "Sr2AgGe", "space_group": "P2_1/m", "property": "relaxed structure and formation energy", "method": {"name": "r²SCAN", "program": "dft", "known_error": "On alloys and other crystals with few anions or none in our tests, it missed measured formation enthalpies by 0.05 eV per atom and volumes by 1.5% on average. Its competing phases and elements may have used any of our builds. Put on one zero, their energies agreed within 0.13 meV per atom in nine of ten, but about one magnetic run in fifty ended in another state."}, "notes": ["A learned potential took the relaxation's first steps, and DFT finished it. No distortion of lower symmetry was looked for, except any that an order of spins or orbitals brings, so the crystal may be unstable against one.", "The hull is built from a list of measured and predicted phases of these elements, in the same method. Most of those were relaxed by a learned potential and then loosely by DFT, which in a few left the potential's cell as it was.", "In our tests the cohesive energies of 22 transition metals missed by 0.4 eV per atom on average, and a compound carries its elements' errors in proportion.", "The states at the Fermi level are averaged over about 0.1 eV.", "A label such as Sr1 counts that element's sites, in the structure's order.", "The formation energy is relative to fcc Sr (ferromagnetic in r²SCAN, unlike the real metal; the moments lower that metal by about 8 meV per Sr atom), fcc Ag and diamond Ge.", "Our list of phases has no other structure of this formula, so none was compared."], "structure": {"cell": {"a": 6.229, "b": 4.71, "c": 8.839, "beta": 109.94}, "sites": [["Sr", "2e", 0.205, 0.25, 0.4312], ["Sr", "2e", 0.7136, 0.25, 0.9274], ["Ag", "2e", 0.6628, 0.25, 0.2772], ["Ge", "2e", 0.1505, 0.25, 0.7871]], "relaxed_in": "r²SCAN", "before_relaxation": {"source": "a calculated one from the Alexandria database", "space_group": "P2_1/m", "cell": {"a": 6.251, "b": 4.751, "c": 8.872, "beta": 110.09}, "sites": [["Sr", "2e", 0.2056, 0.25, 0.4303], ["Sr", "2e", 0.7157, 0.25, 0.928], ["Ag", "2e", 0.659, 0.25, 0.2777], ["Ge", "2e", 0.1487, 0.25, 0.7869]]}}, "values": {"formation_energy_eV_per_atom": -0.476, "energy_above_hull_meV_per_atom": 56, "cohesive_energy_eV_per_atom": 3.06, "band_gap_eV": 0.0, "states_at_fermi_level_per_eV_per_atom": 0.62, "unenhanced_sommerfeld_coefficient_mJ_per_K2_per_mol_of_atoms": 1.46, "density_g_per_cm3": 4.85, "volume_Å3_per_atom": 30.47, "magnetic_order": "none", "dimensions_of_bonding": 3, "is_polar": false, "nearest_neighbours_Å": {"Ag–Ge": 2.77, "Sr–Ag": 3.18}, "neighbours": {"Sr1": "4 Ag (1 at 3.18, 2 at 3.38 and 1 at 3.55 Å), 3 Ge (1 at 3.28 and 2 at 3.36 Å) and 6 Sr (2 at 3.96, 2 at 4.12 and 2 at 4.18 Å)", "Sr2": "3 Ag (1 at 3.21 and 2 at 3.38 Å), 4 Ge (1 at 3.30, 2 at 3.34 and 1 at 3.35 Å) and 6 Sr (2 at 4.07, 2 at 4.10 and 2 at 4.12 Å)", "Ag": "2 Ge at 2.77 Å (116° apart) and 7 Sr at 3.18 to 3.55 Å", "Ge": "2 Ag at 2.77 Å (116° apart) and 7 Sr at 3.28 to 3.36 Å"}, "lowest_mixture_of_other_formulas": [{"formula": "SrAg2", "space_group": "Imma", "share_of_atoms": 0.375, "formation_energy_eV_per_atom": -0.287, "structure_is_from": "the Materials Project"}, {"formula": "Sr2Ge", "space_group": "Pnma", "share_of_atoms": 0.375, "formation_energy_eV_per_atom": -0.649, "structure_is_from": "the Materials Project"}, {"formula": "SrGe", "space_group": "Cmcm", "share_of_atoms": 0.25, "formation_energy_eV_per_atom": -0.721, "structure_is_from": "the Materials Project"}], "energy_above_that_mixture_meV_per_atom": 56}, "notes_on_the_results": {"notes": ["No moments survive from a start with parallel spins. The first, coarse run had moments, which died in the relaxation."]}, "run_times": {"relaxation_and_ground_state": ["The learned potential PET-MAD, first guess at the structure, which DFT may not use (8 atoms): 12 s on 4 vCPUs (AMD EPYC).", "r²SCAN single point, 2 runs (8 atoms): 18 s (36 k-points, spin-polarised) and 18 s (150 k-points, light settings) on 4 vCPUs (AMD EPYC).", "r²SCAN single point, 2 runs (8 atoms): 7 s (150 k-points, spin-polarised, light settings) and 10 s (378 k-points) on 16 vCPUs (AMD EPYC).", "r²SCAN relaxation, 2 runs (8 atoms, 160 k-points, spin-polarised, 4 steps): 23 to 25 s each on 16 vCPUs (AMD EPYC).", "r²SCAN single point with band energies (8 atoms, 200 k-points, bands at 272 k-points): 15 s on 16 vCPUs (AMD EPYC).", "Together these used 25 vCPU-minutes."]}}